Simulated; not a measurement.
{"formula": "KCN", "space_group": "Pmmn", "property": "the elastic constants, and the bulk, shear and Young's moduli", "method": {"name": "small strains, starting from the crystal as relaxed in vdW-DF3-opt2", "program": "VASP 6.6.1", "run_in": "vdW-DF3-opt2", "as_run": ["VASP strained the relaxed crystal, in vdW-DF3-opt2."], "by_quantity": ["bulk modulus: vdW-DF3-opt2, Hill's mean", "elastic constant C₁₁, elastic constant C₁₂, elastic constant C₁₃, elastic constant C₃₃, elastic constant C₄₄, elastic constant C₆₆: vdW-DF3-opt2; in the model cell's axes, which needn't be the real crystal's"], "in_general": "The cell is strained slightly along each independent direction, its atoms are relaxed, and the elastic constants are read from the stresses, in the ground state's own method and magnetic order. The moduli are Hill's means for a dense polycrystal at 0 K. They say how a perfect crystal gives at first, and nothing of when it yields or breaks. Our DFT code, VASP or ABINIT gives the forces and stresses, and our own scripts fit the constants to them. Outside our DFT code they also relax the atoms, and they correct VASP's stress for its cutoff.", "caveats": ["At room temperature it is cubic, with its CN ions oriented at random. This is the ordered orthorhombic form that it takes when cold."]}, "notes": ["VASP strained the relaxed crystal, in vdW-DF3-opt2."], "caution": "Some of these results are doubtful; see the notes after them.", "values": {"bulk_modulus_in_GPa": 19, "shear_modulus_in_GPa": 6, "Young's_modulus_in_GPa": 17}, "structure": {"origin_choice": 2, "cell": {"a": 4.128, "b": 6.019, "c": 5.279}, "sites": [["K", "2a", 0.25, 0.25, 0.2241], ["C", "2b", 0.25, 0.75, 0.3631], ["N", "2b", 0.25, 0.75, 0.1402]], "relaxed_in": "vdW-DF3-opt2", "starting_structure": "a calculated one from the Materials Cloud three-dimensional crystals database, as copied in the data set Massive Atomic Diversity"}, "notes_on_the_results": {"notes": ["Elastic constants in GPa (atoms relaxed under strains of about 1%, x along a and y in the plane of a and b): C₁₁ = 29.7, C₁₂ = 3.1, C₁₃ = 22.9, C₂₂ = 39.2, C₂₃ = 4.7, C₃₃ = 44.0, C₄₄ = 2.5, C₅₅ = 4.7, C₆₆ = 4.2.", "A polycrystal, by Hill's mean: bulk modulus 18.7 GPa, shear modulus 6.3 GPa, Young's modulus 16.9 GPa, Poisson's ratio 0.35. The crystal is so anisotropic that the mean is only a rough guide, since Reuss's and Voigt's bounds put the shear modulus between 4.8 and 7.8 GPa."]}, "run_times": {"this_calculation": ["The learned potential PET-OMat, finite-difference Hessian to precondition DFT's relaxation, 7 runs (6 atoms): 7 to 9 s each on 4 vCPUs (AMD EPYC), summing to 56 s.", "VASP, vdW-DF3-opt2 relaxation in a fixed cell for the elastic constants, 7 runs (6 atoms, 144 k-points): from 40 s (2 steps) to 1.9 min (6 steps) on 16 vCPUs, summing to 9.9 min.", "Together these used 2.7 vCPU-hours."]}}